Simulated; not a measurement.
{"subject": "Segregation of N as an interstitial to the (011) twin boundary of TiSi2 (C54)", "series": ["Guests as interstitials at the (011) twin boundary of TiSi2 (C54), in which the guest changes", "N as an interstitial at the grain boundaries of TiSi2 (C54), in which the boundary changes"], "method": "Plane-wave PAW r²SCAN, at a cutoff of 510 eV, with no spin–orbit coupling, zero-point energy or entropy. The periodic cell has 192 sites and one guest for every 1.13 nm² of the boundary, 11.2 Å from its images. Its size is fixed, and its second boundary, whose atoms are held, is 12.0 Å away. The learned potential PET-MAD proposed forms at the boundary from 65 starts. r²SCAN relaxed 6 of those forms, mostly the likeliest to be lowest. The perfect crystal, in a cell of 96 sites, was searched likewise. Throughout, the perfect crystal included, the guest is an added atom. It may prefer another sort of site, which isn't compared here. A guest beside a vacancy wasn't tried, and a large one may lie lower there. Relaxations ran to 0.015 eV/Å, looser than the program's default, on 4 k-points with a Gaussian smearing of 0.25 eV. Each energy is a single point on 22 k-points, at a smearing of 0.15 eV, with a search for lower electronic states, extrapolated to no smearing. In those the program solves a few k-points and interpolates to the rest, which isn't its default, and the search's trials take a coarser mesh. The other cells' meshes are about as dense. The other methods are such single points on r²SCAN's lowest structures, scaled to their own volume of TiSi2: PBEsol (480 eV, lengths × 0.996) and RPBE (480 eV, lengths × 1.0114). Neighbours are an element's atoms up to 1.25 times as far as its nearest. A segregation energy is a form's energy less that of the guest's lowest form in the perfect crystal, so a negative one means that the boundary binds it. Whether the guest would dissolve or precipitate isn't tested.", "known_errors": "In our tests on 6 cases in conducting compounds, twice the area moved the lowest segregation energy by 0.03 eV on average (3% of the mean size, and at most 0.05 eV), and the change in the work of separation by 0.02 eV on average (2% of the mean size, and at most 0.03 eV). Harder searches on other potentials found a form over 0.05 eV lower, in the bulk or at the boundary, in 1 of 20 random cases, and on the faces in 1 of 20. The wider cells were of NiAl, RuAl and TiN, the searches were in those, ZrN and TaN, and neither had a silicide or an antisite. An added guest in a conducting compound has many forms. ", "lab_check": "Too few measurements could be compared to pass or fail our segregation energies in conducting compounds. Against the only one, a loosely measured free energy in NiAl, r²SCAN bound the guest too strongly, by 438% of the measured size.", "clean_boundary": {"method": "r²SCAN", "crystal": "C54", "disorientation_deg": 88.03, "energy_J_m2": 0.273, "excess_volume_A": 0.12, "work_of_separation_J_m2": 3.71, "roomiest_hole_radius_A": 2.19, "roomiest_hole_radius_in_the_bulk_A": 1.74, "repeat_in_coincidence_cells": 1, "found_by": "A search of 1,394 trials on interatomic potentials, ranked by the learned PET-MAD, varied the grains' slide, the boundary's number of atoms and its repeat, at the crystal's composition. r²SCAN relaxed the lowest candidates, and this is the lowest of those that ended soundly, or the simplest that ties with it."}, "in_the_perfect_crystal": [{"form": "interstitial", "r²SCAN": {"nearest_site_of_the_clean_cell_A": 1.45, "guest_to_neighbours_A": {"Si": [1.74, 1.74], "Ti": [1.88, 2.3, 2.3]}, "guest_Voronoi_volume_A3": 9.1, "largest_move_of_the_host_A": 0.33, "guest_Bader_charge_e": -2.22}}, {"form": "interstitial", "r²SCAN": {"nearest_site_of_the_clean_cell_A": 1.62, "guest_to_neighbours_A": {"Si": [1.81, 1.84, 1.91], "Ti": [1.89, 2.32]}, "guest_Voronoi_volume_A3": 8.6, "largest_move_of_the_host_A": 0.32, "guest_Bader_charge_e": -2.31, "above_the_lowest_eV": 0.63}}], "at_the_boundary": [{"form": "interstitial, 1.2 Å from the plane", "such_places_per_nm2": 14.13, "r²SCAN": {"nearest_site_of_the_clean_cell_A": 1.33, "guest_to_neighbours_A": {"Si": [1.72, 1.78], "Ti": [1.91, 2.31, 2.37]}, "guest_Voronoi_volume_A3": 9.8, "largest_move_of_the_host_A": 0.44, "guest_Bader_charge_e": -2.19, "segregation_energy_eV": -0.31}}, {"form": "interstitial, 4.2 Å from the plane", "such_places_per_nm2": 14.13, "r²SCAN": {"nearest_site_of_the_clean_cell_A": 1.44, "guest_to_neighbours_A": {"Si": [1.74, 1.74], "Ti": [1.89, 2.29, 2.32]}, "guest_Voronoi_volume_A3": 9.1, "largest_move_of_the_host_A": 0.34, "guest_Bader_charge_e": -2.22, "segregation_energy_eV": 0.08}}, {"form": "interstitial, on the plane", "such_places_per_nm2": 7.07, "r²SCAN": {"nearest_site_of_the_clean_cell_A": 1.31, "guest_to_neighbours_A": {"Si": [1.7, 1.7], "Ti": [2.07, 2.23]}, "guest_Voronoi_volume_A3": 10.3, "largest_move_of_the_host_A": 0.4, "guest_Bader_charge_e": -2.23, "segregation_energy_eV": 0.1}}, {"form": "interstitial, 1.8 Å from the plane", "such_places_per_nm2": 14.13, "r²SCAN": {"nearest_site_of_the_clean_cell_A": 1.31, "guest_to_neighbours_A": {"Si": [1.71, 1.74], "Ti": [1.92, 2.23, 2.39]}, "guest_Voronoi_volume_A3": 9.7, "largest_move_of_the_host_A": 0.47, "guest_Bader_charge_e": -2.24, "segregation_energy_eV": 0.17}}, {"form": "interstitial, 0.7 Å from the plane", "such_places_per_nm2": 14.13, "r²SCAN": {"nearest_site_of_the_clean_cell_A": 1.39, "guest_to_neighbours_A": {"Si": [1.75, 1.86], "Ti": [1.89, 2.21]}, "guest_Voronoi_volume_A3": 9.7, "largest_move_of_the_host_A": 0.36, "guest_Bader_charge_e": -2.1, "segregation_energy_eV": 0.2}}, {"form": "interstitial, 1.1 Å from the plane", "such_places_per_nm2": 14.13, "r²SCAN": {"nearest_site_of_the_clean_cell_A": 1.25, "guest_to_neighbours_A": {"Si": [1.74, 1.86], "Ti": [1.87, 2.33]}, "guest_Voronoi_volume_A3": 10.2, "largest_move_of_the_host_A": 0.53, "guest_Bader_charge_e": -2.07, "segregation_energy_eV": 0.31}}], "lowest_form": {"segregation_energy_eV": {"r²SCAN": -0.31, "PBEsol": -0.29, "RPBE": -0.27}, "agreement": "The methods agree on the sign. In r²SCAN, PBEsol and RPBE the boundary binds the guest. They span 0.04 eV, or 13% of the largest."}, "cohesion": {"method": "The cell is parted at the weakest cut that was found for the clean boundary (others may be as weak) by 13 Å of vacuum, with a dipole correction, and relaxed. The change in the work of separation is the guest's energy on the faces less that in its lowest form at the boundary (Rice and Wang's measure), so a positive one strengthens it and a negative one embrittles it. This is ideal brittle parting, with no plasticity, and it matters only as far as the guest gathers there. r²SCAN relaxed 7 of the potential's forms on the faces.", "lab_check": "Too few measurements could be compared to pass or fail our changes to cohesion in conducting compounds. r²SCAN had the right sign for 0 of 2 guests that mechanical tests find to strengthen NiAl's boundaries, or for 2 of 2 with the guest left where the cut finds it. No other compound was checked.", "doubts": ["Some of these results are doubtful; see the notes after them."], "with_the_guest_in_its_lowest_form_on_or_just_under_either_face": {"form": "added, 0.2 Å beneath the outermost plane of a face that ends in Si", "r²SCAN": {"guest_to_neighbours_A": {"Si": [1.74], "Ti": [1.89, 1.97]}, "largest_move_of_the_host_A": 1.6, "guest_Bader_charge_e": -1.78, "change_in_work_function_eV": 0.05, "segregation_energy_eV": -2.68}, "change_in_work_of_separation_eV_per_guest": {"r²SCAN": -2.37, "PBEsol": -2.48, "RPBE": -2.4}, "at_this_coverage": {"r²SCAN": {"J_m2": -0.34, "percent_of_the_clean_work": -9.0}}, "agreement": "The methods agree on the sign. In r²SCAN, PBEsol and RPBE it lowers the work of separation of the boundary. They span 0.11 eV, or 4% of the largest."}, "with_the_guest_left_where_that_cut_finds_it": {"form": "added, 1.5 Å beneath the outermost plane of a face, though open to the vacuum", "r²SCAN": {"guest_to_neighbours_A": {"Si": [1.88, 1.89], "Ti": [1.92, 1.92]}, "largest_move_of_the_host_A": 0.43, "guest_Bader_charge_e": -2.04, "change_in_work_function_eV": -0.03, "segregation_energy_eV": -1.7}, "change_in_work_of_separation_eV_per_guest": {"r²SCAN": -1.4, "PBEsol": -1.44, "RPBE": -1.37}, "at_this_coverage": {"r²SCAN": {"J_m2": -0.2, "percent_of_the_clean_work": -5.3}}, "agreement": "The methods agree on the sign. In r²SCAN, PBEsol and RPBE it lowers the work of this parting, which isn't the easiest. They span 0.07 eV, or 5% of the largest."}, "notes_on_the_results": {"doubts": ["A form that counts on the faces moves three or more of the host's atoms by over 0.6 Å in this narrow cell, so its energy may depend on the coverage. ", "Relaxed again without the guest, the host of the form that the cut leaves ends in another form, 0.10 eV below the clean parted cell in r²SCAN. The guest's energies there count from that host. If it takes that form only once the guest has gone, they're too high by as much."]}}, "structure": {"about": "The lowest form at the boundary, relaxed in r²SCAN, in Å, from the guest outwards. The boundary is normal to z.", "cell": [[9.558, 5.923, 0.0], [-9.558, 5.923, 0.0], [0.0, 0.0, 23.911]], "atoms": "N 0.00 0.00 0.00; Si 1.22 -0.11 1.21; Si -1.37 1.14 -0.12; Ti -0.25 -1.34 -1.34; Ti 1.02 1.73 -1.14; Ti -1.27 -0.97 1.76; Si -1.36 0.87 -2.43; Si -0.15 1.08 2.85; Si -0.11 2.95 0.87; Si -0.15 -3.13 0.82; Si 2.36 -2.23 -0.05; Si -2.57 -2.14 -0.06; Si 1.04 -0.13 -3.24; Ti 2.26 2.01 1.89; Si 3.45 0.89 -0.03; Si 1.04 -2.00 2.79; Ti -2.54 1.96 1.86; Si -3.69 -0.09 0.76; Si 2.23 -2.12 -2.36; Ti 3.45 -1.03 1.82; Si -2.63 -2.12 -2.38; Si 3.41 0.84 -2.34; Si -0.15 2.85 -3.20; Ti -3.71 1.79 -1.22; Si 2.23 3.82 -0.05; Ti 1.07 -4.13 -1.22; Si 2.26 0.00 3.87; Si -0.16 -3.16 -3.30; Si -2.51 -0.01 3.82; Ti -1.34 -1.06 -4.24; Si -2.56 3.83 -0.04; Ti 4.59 -1.17 -1.20; Ti -0.13 -0.92 4.80; Ti -0.20 4.76 -1.20; Si -3.75 -0.10 -3.21; Ti 2.25 -4.03 1.86; Si 2.20 3.80 -2.35; Si -1.33 -2.95 3.82; Si 1.04 4.00 2.84; Si -3.72 -1.94 2.78; Si -1.34 3.00 3.85; Ti -2.54 -3.99 1.84; Ti 2.21 1.92 -4.23; Si -2.56 3.81 -2.36; Si -1.35 -5.07 -0.05; Ti -4.97 -1.17 -1.20; Si -0.16 0.99 -5.19; Ti -2.57 1.94 -4.25; Ti 1.07 2.06 4.81; Ti -1.34 4.92 1.84; Si 4.63 2.87 0.80; Si 4.65 1.02 2.79; Ti 3.44 -1.03 -4.23; Si 1.05 -1.97 -5.20; Si -0.14 -4.92 2.80; Si -4.90 1.00 2.79; Si -4.91 2.84 0.81; Si 5.82 -0.10 0.80; Si 3.46 -2.98 3.84; Si 3.46 2.97 3.86; Si -1.33 1.12 5.74; Si -6.11 0.86 -0.06; Ti 5.83 1.78 -1.20; Ti 2.22 -4.01 -4.24; Ti 1.06 -3.88 4.79; Si 4.59 2.83 -3.20; Ti -2.57 -4.01 -4.24; Ti -3.72 2.04 4.78; Si 2.25 -1.85 5.74; Ti -6.10 -1.02 1.83; Si -2.52 -1.83 5.74; Si -4.94 2.85 -3.21; Si 1.03 3.95 -5.19; Ti -1.34 4.88 -4.24; Si -6.12 0.85 -2.36; Si 2.24 -0.01 -6.23; Si 5.81 -0.12 -3.21; Si -3.76 -1.97 -5.18; Si -2.55 -0.02 -6.23; Ti 4.64 -0.92 4.79; Si 5.82 -1.94 2.79; Si 3.47 1.13 5.75; Si 1.05 0.11 6.79; Ti -4.90 -0.92 4.79; Ti -0.14 5.01 4.81; Si 4.62 0.99 -5.19; Si -1.34 2.95 -6.23; Si -1.34 -2.99 -6.24; Si -0.15 -4.94 -5.20; Si -4.94 0.99 -5.19; Ti -0.15 -0.94 -7.18; Si -0.13 -2.85 6.78; Si 2.25 4.09 5.75; Si -0.13 3.07 6.79; Si -2.55 4.08 5.75; Ti -6.13 -1.04 -4.23; Ti 1.04 2.03 -7.18; Si -1.33 -4.80 5.75; Si 3.43 2.94 -6.23; Si 3.43 -2.98 -6.23; Si -3.73 0.11 6.79; Ti 5.84 2.05 4.78; Ti -1.32 -0.83 7.73; Si 7.02 0.00 3.85; Si 5.80 -1.95 -5.19; Ti 1.04 -3.90 -7.19; Si -7.30 0.00 3.85; Si -1.34 1.11 -8.13; Ti 2.24 2.13 7.74; Ti -3.74 2.03 -7.18; Ti -2.54 2.13 7.74; Si -6.10 1.11 5.75; Ti 3.46 -0.83 7.74; Si -8.51 -0.10 0.79; Si 8.19 0.84 -2.36; Ti 4.63 -0.94 -7.19; Si 2.23 -1.86 -8.14; Si 4.65 -2.86 6.78; Si -2.55 -1.86 -8.14; Ti -0.15 4.98 -7.19; Ti -4.93 -0.94 -7.18; Si -4.90 -2.85 6.79; Si -0.15 1.21 8.77; Ti 2.24 -3.79 7.74; Si 3.44 1.11 -8.14; Si 5.82 0.11 6.78; Ti -2.54 -3.79 7.74; Si 1.06 -1.75 8.77; Si -8.52 -0.12 -3.20; Si 1.04 0.10 -9.17; Ti -1.32 5.10 7.74; Si 2.23 4.06 -8.14; Si 7.01 -0.02 -6.23; Si -2.55 4.07 -8.14; Ti 5.82 2.03 -7.18; Si -1.34 -4.82 -8.14; Si -0.14 -2.87 -9.18; Si -7.33 -0.02 -6.23; Si -0.14 3.05 -9.18; Si -3.72 -1.75 8.77; Si 1.06 4.17 8.77; Si 2.24 0.25 9.61; Ti -6.09 -0.83 7.74; Si -3.74 0.10 -9.17; Si -2.54 0.25 9.61; Si -0.15 -4.72 8.77; Si 4.63 1.21 8.77; Si -1.32 -2.72 9.61; Si -4.93 1.21 8.77; Si -1.32 3.21 9.61; Si -6.12 1.11 -8.13; Ti -1.33 -0.83 -10.12; Si 3.46 -2.72 9.61; Ti 2.23 2.13 -10.13; Ti -2.55 2.13 -10.13; Si 4.64 -2.87 -9.18; Si 5.84 -1.75 8.77; Si 3.46 3.21 9.61; Ti 3.45 -0.83 -10.12; Ti -0.18 -0.69 10.76; Si -4.92 -2.87 -9.18; Si 5.82 0.10 -9.18; Si -8.50 0.11 6.79; Ti 2.23 -3.80 -10.13; Ti 1.09 2.27 10.76; Ti -2.55 -3.80 -10.13; Si -0.15 1.21 -11.16; Si 1.06 -1.75 -11.16; Ti -1.32 5.09 -10.13; Ti 1.09 -3.65 10.76; Ti -3.68 2.27 10.76; Ti 4.60 -0.69 10.76; Ti -6.10 -0.83 -10.12; Ti -4.96 -0.69 10.76; Si -3.72 -1.75 -11.16; Si 7.01 0.25 9.61; Si 1.06 4.17 -11.16; Ti -0.18 5.23 10.76; Si -7.32 0.25 9.61; Si -0.15 -4.72 -11.16; Si 2.24 0.25 11.92; Si 4.63 1.21 -11.16; Si -2.54 0.25 11.92; Si -4.93 1.21 -11.16; Si -1.32 -2.72 11.92; Si -1.32 3.21 11.92; Ti 5.87 2.27 10.76; Si -8.52 0.09 -9.18; Si 3.46 -2.72 11.92; Si 5.84 -1.75 -11.16; Si 3.46 3.21 11.92; Si 7.01 0.25 11.92; Si -7.32 0.25 11.92"}, "run_times": ["relaxations with the learned potential PET-MAD, which propose the guest's sites, 3 runs (96 to 192 atoms): 178 to 427 s each on 16 vCPUs (AMD EPYC).", "r²SCAN relaxation, 21 runs (96 to 193 atoms): 71 to 609 s each on 8 vCPUs (AMD EPYC, Intel Xeon).", "r²SCAN single point, with a search for lower electronic states, in the DFT code, 3 runs (96 to 97 atoms): 318 to 489 s each on 8 vCPUs (AMD EPYC).", "PBEsol stresses of the perfect crystal, for its lattice, in the DFT code (6 atoms): 76 s on 16 vCPUs (AMD EPYC).", "PBEsol single point, with a search for lower electronic states, in the DFT code, 2 runs (96 to 97 atoms): 182 to 287 s each on 8 vCPUs (AMD EPYC).", "RPBE stresses of the perfect crystal, for its lattice, in the DFT code (6 atoms): 59 s on 16 vCPUs (AMD EPYC).", "RPBE single point, with a search for lower electronic states, in the DFT code, 2 runs (96 to 97 atoms): 148 to 249 s each on 8 vCPUs (AMD EPYC).", "r²SCAN single point, with a search for lower electronic states, in the DFT code, 2 runs (192 to 193 atoms): 41 to 45 s each on one H100.", "r²SCAN single point, with a search for lower electronic states, in the DFT code, 9 runs (192 to 193 atoms): 38 to 91 s each on one H200.", "PBEsol single point, with a search for lower electronic states, in the DFT code (193 atoms): 39 s on one H100.", "PBEsol single point, with a search for lower electronic states, in the DFT code, 5 runs (192 to 193 atoms): 23 to 45 s each on one H200.", "RPBE single point, with a search for lower electronic states, in the DFT code, 4 runs (192 to 193 atoms): 26 to 45 s each on one H200.", "RPBE single point, with a search for lower electronic states, in the DFT code, 2 runs (192 to 193 atoms): 30 to 46 s each on one H100.", "r²SCAN relaxation, 3 runs (192 to 193 atoms): 18 to 22 s each on one H100.", "r²SCAN relaxation, 11 runs (192 to 193 atoms): 19 to 40 s each on one H200."]}